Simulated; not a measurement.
{"material": "amorphous As₂₂Ge₁₄Se₆₄", "nominal_atomic_percent": {"As": 22.0, "Ge": 14.0, "Se": 64.0}, "how_its_cells_were_made": "A learned potential (a NEP) cooled 6 melts of about 100 atoms (starting temperature 1200 K) at 0.7 K/ps, under 0.3 GPa, and another, PET-MAD, annealed them. VASP, in r²SCAN+rVV10 without spin, then relaxed each glass's atoms and volume at 0 K. The melts were cooled under a load, which was chosen to bring six trial glasses near their measured densities. So fast a quench leaves more disorder than a real glass has, and the composition may really crystallise or unmix.", "cell": "Number 5 of 6. One cell's values scatter about the glass's.", "atoms_in_the_cell": {"As": 22, "Ge": 14, "Se": 64}, "structure": {"method": "A learned potential's quench, last relaxed in r²SCAN+rVV10 by our DFT code.", "cubic_cell_side_angstrom": 14.572, "positions_angstrom": {"As": [[10.16, 5.21, 5.34], [6.1, 10.24, 12.91], [6.59, 6.53, 8.38], [1.35, 3.51, 1.28], [9.19, 1.92, 6.35], [1.35, 7.8, 11.64], [13.46, 13.32, 9.31], [6.78, 12.52, 10.56], [7.37, 5.36, 1.86], [1.79, 6.33, 7.13], [2.06, 13.99, 7.89], [4.14, 1.97, 9.72], [12.79, 9.55, 3.19], [13.24, 14.44, 0.87], [14.22, 2.41, 12.32], [10.81, 7.46, 11.24], [11.99, 9.58, 14.16], [5.49, 1.84, 2.2], [0.18, 9.96, 11.01], [9.46, 9.44, 8.29], [9.99, 12.87, 9.89], [10.03, 8.91, 4.58]], "Ge": [[5.59, 9.63, 1.44], [3.2, 3.04, 12.91], [4.02, 14.21, 5.05], [8.3, 2.94, 0.04], [13.17, 12.67, 2.67], [1.72, 4.24, 4.43], [13.33, 5.65, 5.65], [10.65, 4.73, 12.85], [3.38, 8.52, 14.04], [1.46, 9.77, 8.1], [2.79, 11.32, 5.01], [12.64, 12.57, 12.63], [7.24, 3.36, 8.63], [11.67, 0.63, 4.21]], "Se": [[0.2, 10.91, 2.66], [9.44, 14.34, 4.04], [7.54, 10.38, 0.35], [1.16, 7.78, 14.08], [0.26, 7.48, 5.59], [2.54, 13.16, 3.51], [9.35, 6.73, 13.02], [6.83, 4.74, 6.74], [3.5, 4.22, 0.37], [11.61, 5.7, 7.25], [8.6, 7.06, 5.04], [11.18, 9.31, 6.66], [6.04, 0.49, 4.16], [6.71, 4.66, 14.23], [8.58, 13.86, 11.54], [5.32, 12.46, 12.48], [3.27, 14.33, 9.97], [6.22, 3.83, 3.36], [12.24, 1.65, 2.13], [9.52, 2.71, 8.61], [14.51, 0.58, 8.18], [6.2, 1.25, 8.71], [3.73, 8.33, 11.72], [5.12, 2.01, 11.97], [13.87, 11.1, 14.02], [11.24, 11.27, 2.46], [9.49, 2.66, 12.59], [12.62, 8.06, 1.33], [2.26, 2.28, 3.25], [9.51, 4.16, 1.7], [14.06, 8.8, 8.96], [3.72, 10.72, 0.38], [2.95, 1.21, 6.52], [0.02, 3.67, 6.0], [5.62, 9.75, 3.81], [3.34, 9.22, 4.06], [14.42, 13.7, 11.52], [1.57, 1.38, 13.39], [3.21, 8.18, 7.79], [0.97, 5.55, 2.61], [4.92, 7.41, 0.88], [7.63, 10.3, 11.02], [8.89, 7.11, 8.84], [11.56, 2.24, 5.95], [11.5, 0.13, 9.6], [8.53, 10.75, 4.95], [9.18, 14.06, 6.36], [14.3, 4.65, 13.27], [2.05, 11.17, 9.88], [0.82, 3.06, 10.29], [7.42, 0.94, 0.91], [7.53, 10.1, 6.96], [11.94, 5.7, 3.75], [12.32, 4.47, 14.55], [6.5, 4.94, 10.22], [11.58, 5.23, 10.73], [2.28, 4.61, 11.35], [12.85, 7.99, 12.51], [0.75, 10.96, 6.17], [4.54, 12.26, 6.35], [11.37, 11.27, 11.11], [3.43, 5.33, 5.65], [13.3, 13.64, 4.83], [11.31, 13.87, 14.12]]}}, "density": {"method": "The volume that VASP's r²SCAN+rVV10 gave after the learned potential's quench.", "known_error": "It was about 4% under the measured density in 32 chalcogenide glasses and films.", "g_per_cm3": 4.14}, "thermal_conductivity": {"method": "Calculated by the harmonic theory of Allen and Feldman, in r²SCAN+rVV10 without spin, by our plane-wave PAW DFT code. That relaxed the cell's atoms again at its volume, to 0.003 eV/Å, and found its force constants by perturbation theory, at 300 eV and Γ. They were interpolated to 4×4×4 wavevectors, with the long-ranged forces of the Born charges. A mode's diffusivity sums its couplings to the others by the heat flux, and we gave that sum's delta function a Gaussian's standard deviation of 0.4 meV, which is four spacings of the lower half of the modes. The modes have Bose–Einstein statistics, and the structure is frozen at every temperature. Anharmonicity, the long free paths of sound waves, any electrons' heat and a film's interfaces are left out.", "known_error": "It usually reads low, and it failed its check on changes. For about 35 chalcogenide glasses and films at room temperature, it gave a median of about 0.75 of the measured value, and 0.6 to 1.15 for eight in ten. Most bulk selenides read about 0.7, as did Ge₂Sb₂Te₅, the best-measured film, while one laboratory's films and two Te-rich glasses mostly read high. It followed the changes among bulk Ge–Ga–Se glasses, but among like tellurides it did worse than assuming none. Other temperatures are unchecked, and many such glasses soften or crystallise below 600 K.", "at_300_k_w_per_m_k": 0.124, "along_x_y_and_z_at_300_k_w_per_m_k": [0.134, 0.107, 0.131], "by_temperature_w_per_m_k": {"100 K": 0.11, "150 K": 0.118, "200 K": 0.121, "250 K": 0.123, "300 K": 0.124, "400 K": 0.125, "500 K": 0.125, "600 K": 0.126}}, "dielectric_response": {"method": "Perturbation theory in r²SCAN+rVV10 by our DFT code, on one shifted k-point, with the ions' part from the harmonic modes at Γ. One soft mode can dominate that part in a cell.", "known_error": "These weren't checked against measurements, and defect levels in a quenched cell's gap can inflate them. In 99 chalcogenide cells the electronic constant was a median 6% above that of a method in VASP, and the static one 9%.", "electronic_dielectric_constant": 6.44, "static_dielectric_constant": 8.64, "mean_born_charges_e": {"As": 1.61, "Ge": 2.31, "Se": -1.06}}, "run_times": ["r²SCAN+rVV10 relaxation, perturbation theory with a field and Allen–Feldman sums in our DFT code (100 atoms): 1,242 s on 16 vCPUs (AMD EPYC)."]}